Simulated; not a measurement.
{"formula": "NiAlF5", "space_group": "Immm", "property": "relaxed structure and formation energy", "method": {"name": "r²SCAN+U (U = 2.4 eV on Ni)", "program": "dft", "known_error": "On oxides and halides with a U in our tests, it missed measured formation enthalpies by 0.03 eV per atom and volumes by 1% on average. Its competing phases and elements may have used any of our builds. Put on one zero, their energies agreed within 0.13 meV per atom in nine of ten, but about one magnetic run in fifty ended in another state."}, "notes": ["A learned potential took the relaxation's first steps, and DFT finished it. No distortion of lower symmetry was looked for, except any that an order of spins or orbitals brings, so the crystal may be unstable against one.", "The hull is built from a list of measured and predicted phases of these elements, in the same method. Most of those were relaxed by a learned potential and then loosely by DFT, which in a few left the potential's cell as it was.", "The energies of the metals with a U, and of O₂, F₂ and Cl₂, each have a shift that is fitted to measured formation enthalpies.", "In our tests on fluorides of Cr and Co, the method favoured the metal's higher valence by about 0.2 eV per metal atom, which bears on the energy above the hull.", "A label such as F1 counts that element's sites, in the structure's order.", "The formation energy is relative to Ni's fitted energy, fcc Al and F₂'s fitted energy.", "The relaxed crystal is itself among the listed phases, one from the Materials Project.", "Its gap is called direct or indirect in the zone of the magnetic cell, which is twice as large as the crystal's primitive cell and folds its bands.", "In our tests on five chlorides and bromides, the gap in r²SCAN with a U was up to 1.5 eV too narrow. We have tested no fluoride, whose gap may be several eV too narrow.", "r²SCAN+U can choose the wrong magnetic order, or give one to a crystal that really has none."], "values": {"formation_energy_eV_per_atom": -3.143, "energy_above_hull_meV_per_atom": 67, "band_gap_eV": 4.77, "gap_is_direct": false, "least_direct_gap_eV": 4.79, "density_g_per_cm3": 3.78, "volume_Å3_per_atom": 11.34, "magnetic_order": "antiferromagnetic", "kind_of_order_is_decided_in_this_method": true, "net_moment_μB_per_formula_unit": 0.0, "dimensions_of_bonding": 3, "is_polar": false, "nearest_neighbours_Å": {"Al–F": 1.75, "Ni–F": 1.92}, "neighbours": {"Ni": "6 F (2 at 1.92 and 4 at 2.14 Å) [NiF₆ octahedron, uneven bonds, angles 71 to 109°]", "Al": "6 F (2 at 1.75, 2 at 1.78 and 2 at 1.83 Å) [AlF₆ octahedron]", "F1": "2 Al at 1.75 Å (180° apart)", "F2": "1 Al at 1.83 Å and 2 Ni at 2.14 Å", "F3": "1 Al at 1.78 Å and 1 Ni at 1.92 Å (Al–F–Ni 180°)"}, "shortest_distances_of_other_pairs_Å": {"Ni–Ni": 3.5, "Al–Al": 3.5, "Ni–Al": 3.53}, "lowest_mixture_of_other_formulas": [{"formula": "AlF3", "space_group": "R-3c", "share_of_atoms": 0.571, "formation_energy_eV_per_atom": -3.886, "structure_is_from": "the Materials Project"}, {"formula": "NiF2", "space_group": "P4_2/mnm", "share_of_atoms": 0.429, "formation_energy_eV_per_atom": -2.309, "structure_is_from": "the Materials Project"}], "energy_above_that_mixture_meV_per_atom": 67}, "structure": {"cell": {"a": 3.498, "b": 6.135, "c": 7.398}, "sites": [["Ni", "2a", 0, 0, 0], ["Al", "2c", 0.5, 0.5, 0], ["F", "2d", 0.5, 0, 0.5], ["F", "4h", 0, 0.2984, 0.5], ["F", "4i", 0, 0, 0.259]], "relaxed_in": "r²SCAN+U (U = 2.4 eV on Ni)", "before_relaxation": {"source": "a calculated one from the Materials Project", "space_group": "Immm", "cell": {"a": 3.527, "b": 6.218, "c": 7.443}, "sites": [["Ni", "2a", 0, 0, 0], ["Al", "2c", 0.5, 0.5, 0], ["F", "2d", 0.5, 0, 0.5], ["F", "4h", 0, 0.2977, 0.5], ["F", "4i", 0, 0, 0.2591]]}}, "notes_on_the_results": {"notes": ["Through its 6 F, Ni shares edges with 2 Ni, and corners with 6 Al. Through its 6 F, Al shares corners with 6 Ni and 2 Al (Al–F–Al 180°).", "Another structure of this formula, one built by analogy in space group Cmcm, lies 3 meV per atom below the crystal, which counts as a tie, and has nearly the same volume.", "Occupations of the d shells' natural orbitals, out of 1 for each spin, with U = 2.4 eV on Ni: Ni, majority 1.00 × 4, 0.99 and minority 1.00 × 3, 0.10, 0.07."]}, "run_times": {"relaxation_and_ground_state": ["r²SCAN+U single point, 12 runs: from 5 s (7 atoms, 144 k-points, light settings) to 17 s (7 atoms, 576 k-points, spin-polarised) on 4 vCPUs (AMD EPYC), summing to 1.9 min.", "r²SCAN+U single point, 3 runs (spin-polarised): from 7 s (28 atoms, 36 k-points, light settings) to 11 s (14 atoms, 288 k-points) on 16 vCPUs (AMD EPYC), summing to 26 s.", "r²SCAN+U relaxation (7 atoms, 144 k-points, spin-polarised, 5 steps): 11 s on 4 vCPUs (AMD EPYC).", "r²SCAN+U single point with band energies, 2 runs (14 atoms, 288 k-points, spin-polarised): 11 s (bands at 15 k-points) and 15 s (bands at 107 k-points) on 16 vCPUs (AMD EPYC).", "Together these used 22 vCPU-minutes."]}}